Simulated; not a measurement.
{"formula": "Ga2S3", "space_group": "Cc", "property": "elastic stiffness", "method": {"name": "r²SCAN, from the stresses under strains of about 1% with the atoms relaxed, at 0 K", "program": "dft", "known_error": "In our tests of r²SCAN on semiconductors and insulators without moments, the bulk modulus was typically 6% from the measured one (167 crystals), and the shear modulus 4%, mostly too high (57)."}, "notes": ["The constants are the independent ones, in Voigt's notation, with x along a and y in the plane of a and b.", "The first three moduli are a polycrystal's, as Hill's means of Reuss's and Voigt's bounds, and they give the sound speeds and the Debye temperature. The hydrostatic bulk modulus is a single crystal's, in the limit of zero pressure. The minimum conductivity is Cahill's estimate of what vibrations alone would carry in the same solid fully disordered, at high temperature, and isn't the crystal's.", "An elastically stable crystal can still have unstable vibrations.", "The remaining notes are on the crystal's structure and ground state.", "The gap in r²SCAN is typically 20 to 30% too narrow, by our tests."], "structure": {"cell": {"a": 11.254, "b": 6.458, "c": 7.059, "beta": 121.07}, "sites": [["Ga", "4a", 0, 0.0664, 0], ["Ga", "4a", 0.1591, 0.4023, 0.4903], ["S", "4a", 0.0303, 0.4128, 0.1076], ["S", "4a", 0.2021, 0.0893, 0.6343], ["S", "4a", 0.3631, 0.413, 0.117]], "relaxed_in": "r²SCAN", "starting_structure": "a measured one from the Crystallography Open Database"}, "values": {"bulk_modulus_GPa": 37.7, "shear_modulus_GPa": 26.6, "young_modulus_GPa": 64.6, "poisson_ratio": 0.21, "elastically_stable": true, "elastic_constants_GPa": {"C11": 59.8, "C12": 19.3, "C13": 16.9, "C22": 64.7, "C23": 21.8, "C33": 113, "C44": 27.3, "C55": 26.4, "C66": 23.5, "C15": -4.5, "C25": -0.4, "C35": -6.5, "C46": -2.1}, "density_g_per_cm3": 3.56, "hydrostatic_bulk_modulus_GPa": 36.2, "bulk_modulus_bounds_GPa": [36.2, 39.2], "shear_modulus_bounds_GPa": [25.8, 27.4], "universal_anisotropy_index": 0.39, "bulk_over_shear_modulus": 1.42, "young_moduli_along_x_y_z_GPa": [52.5, 55.9, 102], "linear_compressibilities_along_x_y_z_per_TPa": [12.3, 10.0, 5.3], "longitudinal_sound_speed_km_per_s": 4.53, "transverse_sound_speed_km_per_s": 2.73, "mean_sound_speed_km_per_s": 3.02, "debye_temperature_K": 321, "minimum_lattice_thermal_conductivity_W_per_m_K": 0.71}, "measured": ["The measured bulk modulus is 47 ± 5 GPa, at room temperature, by x-ray diffraction under pressure, on a powder (Gallego-Parra et al., Physical Chemistry Chemical Physics, 2021).", "Crystals usually soften as they warm, so a modulus that is measured at room temperature tends to lie below the true one at 0 K.", "Measured: bulk modulus 49 GPa (powder, high-pressure X-ray diffraction data of Lai et al.).", "Measured: density 3.65 g/cm³ (298 K).", "Measured: density 3.7 g/cm³.", "Measured: density 3.7 g/cm³ (monoclinic, 298 K)."], "ground_state": {"method": "r²SCAN", "program": "dft", "energy_above_hull_meV_per_atom": 0, "magnetic_order": "none"}, "run_times": {"this_property": ["r²SCAN relaxation in a fixed cell for the elastic constants, 9 runs (10 atoms, 100 k-points): from 8 s (3 steps) to 50 s (6 steps) on 16 vCPUs, summing to 3.2 min."]}}